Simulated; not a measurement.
{"formula": "Ag2Mg3F8", "space_group": "C2/m", "property": "effective masses", "method": {"name": "r²SCAN without spin–orbit coupling or phonons, as the bare bands' conductivity masses, averaged over each edge's carriers at 300 K", "program": "The DFT code and BoltzTraP2 26.3.1", "known_error": "We have no test on bands as narrow as its holes', whose masses depend strongly on the functional, and whose real carriers often hop as small polarons, while in our tests the electrons' masses of 12 semiconductors were 8% off HSE06's."}, "notes": ["A carrier's mass is the harmonic mean over directions.", "The distance to the next band is the least at one k-point, among the states within 0.1 eV of the edge.", "A density-of-states mass gives the effective density of states at 300 K, and can lie under the conductivity mass where a band isn't parabolic.", "Coordinates of k are in the reciprocal axes of the conventional cell.", "The remaining notes are on the crystal's structure and ground state.", "r²SCAN puts Cu's and Ag's filled d levels too high, so such a compound's gap is typically 1 to 2 eV too narrow, and can close."], "caution": "The crystal's structure or ground state is in some doubt; see the notes after the results.", "structure": {"cell": {"a": 11.486, "b": 6.135, "c": 5.23, "beta": 71.46}, "sites": [["Ag", "4i", 0.2755, 0, 1.1605], ["Mg", "2a", 0, 0, 0], ["Mg", "4h", 0, 0.2594, 0.5], ["F", "4i", 0.0916, 0, 0.6008], ["F", "4i", 0.3984, 0, 0.4462], ["F", "8j", 0.0969, 0.2212, 0.1163]], "relaxed_in": "r²SCAN", "starting_structure": "a calculated one from the Alexandria database"}, "values": {"electron_mass_mₑ": 0.6, "electron_masses_by_direction_mₑ": {"at 7° from the normal to the bc plane": 0.57, "across that direction": 0.61}, "electron_density_of_states_mass_mₑ": 0.59, "effective_density_of_conduction_states_at_300_K_per_cm3": 1.1e+19, "conduction_bottom_at": "Γ", "distance_to_the_next_conduction_band_eV": 3.47, "hole_mass_mₑ": 21, "hole_masses_by_direction_mₑ": {"at 13° from a": 13, "at 13° from the normal to the ab plane": 23, "along b": 41}, "hole_density_of_states_mass_mₑ": 17, "effective_density_of_valence_states_at_300_K_per_cm3": 1.8e+21, "valence_top_at": "zone-boundary point k = (0, 0, 0.5)", "distance_to_the_next_valence_band_eV": 0.0}, "ground_state": {"method": "r²SCAN", "program": "dft", "energy_above_hull_meV_per_atom": 64, "magnetic_order": "none"}, "notes_on_the_results": {"notes": ["The remaining notes are on the crystal's structure and ground state.", "The crystal's relaxation moved far from the starting structure."]}, "run_times": {"this_property": ["r²SCAN single point with band energies, 5 runs (13 atoms, 60 k-points): from 7 s (bands at 94 k-points) to 19 s (bands at 320 k-points) on 16 vCPUs (AMD EPYC), summing to 52 s.", "BoltzTraP2, band interpolation and Boltzmann transport (13 atoms, 6 bands, 496 irreducible k-points): 8 s on 4 vCPUs (AMD EPYC).", "Together these used 14 vCPU-minutes."]}}